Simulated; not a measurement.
{"formula": "BaCuZn4", "space_group": "C2/m", "property": "optical response and colour of a metal", "method": {"name": "r²SCAN", "program": "dft", "known_error": "In our tests on 21 metals, its reflectance near 633 nm missed the measured one by 4 percentage points in the median, but by 19 to 28 in copper, TiN and AuAl₂, and in an earlier test by 38 in VN."}, "notes": ["The spectrum is that of independent particles, without local fields or spin–orbit coupling. The free electrons' damping isn't calculated, but taken as 0.1 eV. The transitions between bands are smeared by 0.1 eV, and their lifetimes, which would smooth peaks and dips, are left out.", "A reflectance is a flat surface's at normal incidence, and the colour is that of its mirror reflection in daylight. They and ε are means over polarisations. The film is free-standing and has that mean ε, and the sunlight is AM1.5G. The sphere is far smaller than the wavelength, and a value for a range is a mean over photon energy. The dip is the lowest clear local minimum from 390 to 750 nm, and its place is only rough.", "The lowest plasmon is taken as the first energy at which ε₁ rises through zero with an ε₂ under 2, or under 5 if that zero is sharp. The strongest peak of energy loss can lie far higher. Over 8 eV ε₁ often grazes zero, so the plasmon can be many eV wide, and another zero could have counted. Its energy hasn't been tested against measurement."], "values": {"unscreened_plasma_energy_of_free_electrons_eV": 3.62, "least_unscreened_plasma_energy_over_polarisations_eV": 3.32, "polarisation_of_plasmon_and_onset": "in the direction in which the crystal conducts best", "lowest_plasmon_eV": 10.55, "interband_onset_eV": null, "reflectance_percent": {"450 nm": 65, "550 nm": 67, "633 nm": 62, "650 nm": 62}, "permittivity_at_633_nm": {"ε1": -6.6, "ε2": 26}, "dip_in_reflectance": {"wavelength_nm": 670, "reflectance_percent": 62}, "interband_ε2": {"0.5 eV": 66, "0.75 eV": 44, "1 eV": 38, "1.25 eV": 37, "1.5 eV": 30, "2 eV": 26, "3 eV": 9.4, "5 eV": 3.9}, "plasmonic_quality_−ε1/ε2_at_633_nm": 0.25, "colour_CIELAB": {"L*": 85, "a*": -3, "b*": 1, "C*": 3}, "sunlight_absorbed_by_an_opaque_piece_percent": 35, "daylight_through_a_10_nm_film_percent": 19, "width_of_hyperbolic_range_eV": 0.0, "absorption_of_a_small_sphere_in_water_um2_per_um3": {"400 to 700 nm": 16, "700 to 1350 nm": 4.5}, "mean_interband_ε2_from_800_to_2500_nm": 41}, "structure": {"cell": {"a": 10.609, "b": 7.247, "c": 6.68, "beta": 107.96}, "sites": [["Ba", "4i", 0.16, 0, 0.8157], ["Cu", "4i", 0.4223, 0, 0.281], ["Zn", "4g", 0, 0.329, 0], ["Zn", "4i", 0.2002, 0, 0.3233], ["Zn", "8j", 0.1147, 0.3012, 0.4149]], "relaxed_in": "r²SCAN", "starting_structure": "a calculated one from the Alexandria database"}, "ground_state": {"method": "r²SCAN", "program": "dft", "energy_above_hull_meV_per_atom": 78, "magnetic_order": "none"}, "notes_on_the_results": {"notes": ["The free electrons' plasma energy is 3.62 eV (4.1 at 33° from a, 3.4 along b and 3.3 at 15° from c). The plasmon is given for light polarised in the direction in which the crystal conducts best. With the transitions between bands, the lowest plasmon lies at 10.55 eV, where that polarisation's ε₁ rises through zero and ε₂, with the free electrons' part, is 0.85.", "For light polarised in the direction in which the crystal conducts best, the ε₂ of the transitions between bands is already over 1 at 0.3 eV, the lowest energy that is looked at, so no onset is given. A clear window, in which it stays under 1 just above the plasmon, is looked for only where the plasmon lies under 5 eV.", "At 633 nm, depending on the polarisation, the reflectance runs from 57 to 66%, a contrast of 10 points by the unrounded values.", "The absorption of a small sphere of it in water has no strong, clear peak between 0.5 and 5 eV, but rises to 138 μm² per μm³ by 5 eV. The sphere's plasmon needs ε₁ near −3.5 and a small ε₂.", "From 0.86 eV to 1.43 eV, ε₁ is negative for one polarisation and positive for another. But to count as hyperbolic it has to be larger in size than ε₂ in both, and no such range is 0.05 eV wide. Within that stretch it comes nearest at 1.04 eV, where ε is −12 + 36i nearly perpendicular to the bc plane and 6.0 + 46i at 4° from c."]}, "run_times": {"this_property": ["r²SCAN single point with independent-particle optics (12 atoms, 297 k-points, 158 bands, k·p interpolation between the k-points): 55 s on 16 vCPUs (Intel Xeon)."]}}